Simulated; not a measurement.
{"material": "amorphous Si₆₂Al₃₈ oxynitride with 6% N", "family": "silicate glasses and oxynitrides", "design": {"base": "Si", "second": "Al", "second_percent": 38, "third": null, "third_percent": 0, "fourth": null, "fourth_percent": 0, "nitrogen": 6}, "nominal_atomic_percent": {"Al": 13.78, "N": 3.82, "O": 59.91, "Si": 22.49}, "method": "One cell of this glass, which learned potentials quenched from the melt and DFT then relaxed. One cell's values scatter about the glass's. Springs kept the hot anions from pairing. So fast a quench leaves more disorder than a real glass has, and the composition may really crystallise or unmix. VASP then calculated the cells in r²SCAN+rVV10 at one k-point, without spin. A cell counts as relaxed if no force is over 0.15 eV/Å. A learned potential proposes how the ions follow a strain or a field, and directions in which it slides are pinned. That can leave one cell's modulus a fifth too high. The moduli are Voigt's averages, an upper bound. Neighbours are counted within 1.32 times the cation's usual distance to its three nearest anions, and their means are over the cations. The mean bond length averages each kind of bond's median. The formation energy is from the elements' crystals and molecules, whose runs had their own cutoff and k-meshes, with no correction. The electrons' responses are plain r²SCAN's. The spectrum is of independent electrons on a finer mesh, with the empty bands raised by HSE06's shift. Tauc's line is fitted where α is 30,000 to 200,000 per cm, and no gap is given where it ends well below the cells' lowest transitions. The index is at 633 nm, from ε∞ in a finite field, with that spectrum's dispersion.", "check_against_measurements": {"summary": "Against measurements on dense films and bulk glasses of oxides and oxynitrides, this method's mean error, and its root-mean-square error in a change, were: density 1% low and 5% (45 cases); Young's modulus 18% low and 21% (29 cases); index 1% high and 3% (34 cases); dielectric constant κ 3% low and 37% (76 cases); Tauc gap 13% low and 23% (31 cases, and 1 with no value). Over amorphous materials of all sorts, they were 1% high and 2% for 50 bond lengths, and 1% high and 13% for 53 coordination numbers. No formation energy or thermal conductivity was compared.", "properties": {"density": {"bar": "met", "least_change_taken_as_resolved": "12%"}, "Young's modulus": {"bar": "missed, with an error in a change of 21% (23% among films), against a bar of 11% and 64% for predicting no change", "least_change_taken_as_resolved": "26%"}, "refractive index": {"bar": "missed, with an error in a change of 4.1% among films, against a bar of 3.5% and 19% for predicting no change", "least_change_taken_as_resolved": "7%"}, "dielectric constant κ": {"bar": "missed, with an error in a change of 37% (45% among films), against a bar of 15% and 90% for predicting no change", "least_change_taken_as_resolved": "57%"}, "Tauc gap": {"bar": "missed, with an error in a change of 23%, against a bar of 9% and 39% for predicting no change", "least_change_taken_as_resolved": "26%"}, "mean bond length": {"bar": "missed, with an error in a change of 2.7% among films, against a bar of 2% and 22% for predicting no change", "least_change_taken_as_resolved": "4%"}, "mean coordination number": {"bar": "missed, with an error in a change of 13% (15% among films), against a bar of 10% and 69% for predicting no change", "least_change_taken_as_resolved": "17%"}}}, "atoms_in_the_cell": {"Al": 14, "N": 4, "O": 61, "Si": 23}, "density_g_per_cm3": 2.374, "youngs_modulus_gpa": 82.844, "mean_coordination": 4.0, "mean_bond_length_angstrom": 1.676, "formation_energy_ev_per_atom": -2.884, "static_dielectric_constant": 4.725, "refractive_index": 1.525, "tauc_gap_ev": 6.222, "bulk_modulus_gpa": 57.027, "shear_modulus_gpa": 32.93, "electronic_dielectric_constant": 2.298, "hse06_gap_between_levels_at_gamma_ev": 5.465, "failures": [], "structure_from_the_learned_potential": {"cubic_cell_side_angstrom": 11.295, "positions_angstrom": {"Al": [[3.429, 5.451, 11.188], [7.386, 4.61, 5.513], [6.658, 9.707, 1.639], [9.701, 9.423, 2.493], [0.337, 5.132, 10.896], [6.083, 9.528, 10.402], [1.03, 10.489, 0.302], [8.064, 0.663, 3.114], [1.282, 8.903, 8.787], [5.43, 6.762, 7.142], [7.633, 0.341, 8.692], [1.101, 5.681, 2.122], [9.737, 6.239, 2.395], [8.376, 7.584, 0.131]], "N": [[10.197, 6.193, 6.747], [2.306, 9.243, 0.76], [2.959, 2.984, 5.247], [10.737, 6.234, 3.965]], "O": [[1.808, 5.761, 0.466], [7.616, 1.322, 1.577], [7.158, 1.104, 4.501], [3.999, 4.27, 0.973], [0.324, 0.46, 7.738], [2.122, 9.851, 7.635], [4.415, 9.406, 10.186], [8.207, 5.632, 2.586], [10.521, 1.267, 10.035], [3.465, 0.551, 3.983], [1.316, 11.129, 5.424], [8.035, 10.149, 2.617], [1.43, 7.862, 5.231], [4.154, 7.212, 0.317], [4.613, 2.604, 2.914], [5.226, 9.008, 2.241], [1.62, 6.516, 7.409], [0.49, 4.276, 5.51], [10.821, 5.483, 1.223], [6.489, 3.934, 1.694], [6.94, 8.567, 0.325], [3.984, 7.575, 6.498], [7.618, 6.118, 10.934], [0.965, 7.562, 2.575], [7.258, 6.305, 6.295], [8.507, 8.24, 7.521], [7.186, 9.904, 9.077], [4.911, 5.132, 7.17], [9.185, 8.472, 10.165], [5.357, 2.042, 0.384], [9.363, 10.708, 8.611], [8.338, 5.698, 8.54], [1.745, 4.459, 3.161], [4.222, 2.92, 8.065], [7.062, 3.148, 6.372], [10.904, 10.523, 1.528], [1.08, 0.853, 3.025], [2.769, 5.639, 5.221], [1.396, 0.877, 0.114], [10.669, 1.94, 1.292], [11.124, 8.183, 8.234], [6.208, 10.874, 0.352], [11.246, 5.803, 9.367], [3.346, 7.439, 2.704], [9.372, 7.871, 1.61], [10.55, 8.979, 3.944], [7.03, 0.672, 7.146], [6.115, 7.047, 8.784], [7.397, 1.257, 10.107], [2.301, 7.918, 9.756], [2.84, 1.03, 7.175], [6.11, 4.453, 9.433], [9.072, 4.422, 5.121], [0.432, 10.178, 9.895], [6.297, 4.737, 4.197], [9.765, 0.621, 3.415], [0.583, 3.432, 10.756], [5.776, 6.39, 2.247], [2.113, 9.738, 3.385], [3.586, 5.052, 9.539], [4.975, 1.748, 5.684]], "Si": [[1.984, 11.215, 3.978], [8.698, 9.138, 8.827], [4.003, 2.046, 4.249], [6.711, 1.162, 0.269], [0.233, 7.72, 4.148], [0.077, 6.594, 7.973], [10.922, 0.758, 2.347], [10.86, 0.044, 9.074], [7.008, 5.818, 9.483], [2.529, 6.954, 6.122], [4.753, 7.513, 1.92], [6.718, 1.673, 5.93], [3.287, 8.495, 10.848], [4.698, 4.409, 8.579], [1.952, 4.329, 4.759], [3.663, 2.313, 6.703], [0.217, 1.968, 11.18], [2.258, 8.581, 2.307], [5.072, 3.222, 1.458], [8.602, 6.616, 7.237], [1.681, 11.224, 6.986], [6.72, 5.151, 2.721], [10.434, 5.21, 5.333]]}}, "structure_relaxed_by_dft": {"cubic_cell_side_angstrom": 11.287, "positions_angstrom": {"Al": [[3.424, 5.457, 11.182], [7.362, 4.603, 5.516], [6.659, 9.708, 1.63], [9.7, 9.417, 2.492], [0.338, 5.14, 10.893], [6.076, 9.516, 10.385], [1.031, 10.483, 0.304], [8.06, 0.662, 3.117], [1.274, 8.899, 8.785], [5.448, 6.765, 7.13], [7.636, 0.335, 8.683], [1.092, 5.68, 2.124], [9.723, 6.236, 2.39], [8.376, 7.578, 0.134]], "N": [[10.191, 6.186, 6.738], [2.306, 9.234, 0.76], [2.949, 2.973, 5.237], [10.733, 6.221, 3.955]], "O": [[1.807, 5.765, 0.473], [7.602, 1.31, 1.581], [7.143, 1.114, 4.495], [4.002, 4.272, 0.966], [0.326, 0.46, 7.736], [2.117, 9.836, 7.629], [4.407, 9.396, 10.173], [8.194, 5.637, 2.603], [10.514, 1.275, 10.031], [3.476, 0.541, 3.972], [1.322, 11.135, 5.42], [8.04, 10.14, 2.61], [1.433, 7.844, 5.223], [4.144, 7.205, 0.32], [4.619, 2.593, 2.906], [5.229, 9.003, 2.237], [1.622, 6.505, 7.4], [0.485, 4.269, 5.503], [10.804, 5.485, 1.216], [6.49, 3.927, 1.69], [6.94, 8.56, 0.317], [3.997, 7.566, 6.485], [7.627, 6.105, 10.936], [0.959, 7.551, 2.566], [7.242, 6.306, 6.29], [8.499, 8.232, 7.511], [7.184, 9.894, 9.07], [4.93, 5.134, 7.167], [9.18, 8.459, 10.155], [5.348, 2.034, 0.376], [9.359, 10.701, 8.612], [8.33, 5.688, 8.528], [1.747, 4.457, 3.152], [4.209, 2.928, 8.059], [7.044, 3.145, 6.383], [10.896, 10.516, 1.533], [1.085, 0.862, 3.023], [2.774, 5.624, 5.224], [1.396, 0.877, 0.111], [10.662, 1.946, 1.295], [11.112, 8.18, 8.219], [6.204, 10.86, 0.337], [11.239, 5.809, 9.365], [3.343, 7.436, 2.711], [9.367, 7.869, 1.613], [10.545, 8.975, 3.945], [7.018, 0.663, 7.144], [6.115, 7.038, 8.788], [7.404, 1.258, 10.095], [2.29, 7.906, 9.746], [2.848, 1.022, 7.186], [6.104, 4.444, 9.437], [9.049, 4.422, 5.123], [0.43, 10.169, 9.891], [6.276, 4.729, 4.196], [9.759, 0.635, 3.426], [0.594, 3.443, 10.758], [5.763, 6.378, 2.241], [2.094, 9.729, 3.383], [3.58, 5.064, 9.53], [4.967, 1.755, 5.681]], "Si": [[1.988, 11.209, 3.973], [8.695, 9.13, 8.817], [4.002, 2.042, 4.241], [6.707, 1.158, 0.261], [0.232, 7.711, 4.145], [0.08, 6.588, 7.963], [10.913, 0.765, 2.354], [10.854, 0.048, 9.073], [7.008, 5.807, 9.485], [2.537, 6.946, 6.116], [4.747, 7.509, 1.921], [6.705, 1.67, 5.932], [3.279, 8.489, 10.836], [4.694, 4.412, 8.577], [1.948, 4.321, 4.751], [3.65, 2.312, 6.699], [0.222, 1.976, 11.175], [2.251, 8.573, 2.305], [5.07, 3.216, 1.448], [8.597, 6.609, 7.227], [1.683, 11.216, 6.983], [6.709, 5.143, 2.72], [10.421, 5.2, 5.326]]}}, "run_times": ["melt and quench on the learned potential PET-MAD-S 1.6 (with VASP's single points, to correct its pressure), 6 runs (102 atoms): 4,961 to 6,926 s each on 4 vCPUs (AMD EPYC).", "r²SCAN+rVV10 relaxation in VASP, 6 runs (102 atoms): 308 to 560 s each on 16 vCPUs (AMD EPYC).", "r²SCAN response to a field in VASP, 4 runs (102 atoms): 523 to 1,466 s each on 16 vCPUs (AMD EPYC, Intel Xeon).", "r²SCAN response to a field in VASP (again, by damped steps, as the Born charges had missed their sum rule), 4 runs (102 atoms): 1,417 to 3,147 s each on 16 vCPUs (AMD EPYC).", "r²SCAN+rVV10 force constants in VASP, 4 runs (102 atoms): 395 to 1,579 s each on 16 vCPUs (AMD EPYC, Intel Xeon).", "r²SCAN+rVV10 elastic constants in VASP, 6 runs (102 atoms): 931 to 1,757 s each on 16 vCPUs (AMD EPYC, Intel Xeon).", "HSE06 levels in VASP, 4 runs (102 atoms): 133 to 199 s each on 16 vCPUs (AMD EPYC).", "r²SCAN optical spectrum in VASP, 4 runs (102 atoms): 485 to 870 s each on 16 vCPUs (AMD EPYC)."]}